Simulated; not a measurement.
{"formula": "Pt2CuSi4", "space_group": "R-3m", "property": "optical response and colour of a metal", "method": {"name": "r²SCAN", "program": "dft", "known_error": "In our tests on 21 metals, its reflectance near 633 nm missed the measured one by 4 percentage points in the median, but by 19 to 28 in copper, TiN and AuAl₂, and in an earlier test by 38 in VN."}, "notes": ["The spectrum is that of independent particles, without local fields or spin–orbit coupling. The free electrons' damping isn't calculated, but taken as 0.1 eV. The transitions between bands are smeared by 0.1 eV, and their lifetimes, which would smooth peaks and dips, are left out.", "A reflectance is a flat surface's at normal incidence, and the colour is that of its mirror reflection in daylight. They and ε are means over polarisations. The film is free-standing and has that mean ε, and the sunlight is AM1.5G. The sphere is far smaller than the wavelength, and a value for a range is a mean over photon energy.", "The lowest plasmon is taken as the first energy at which ε₁ rises through zero with an ε₂ under 2, or under 5 if that zero is sharp. The strongest peak of energy loss can lie far higher. Over 8 eV ε₁ often grazes zero, so the plasmon can be many eV wide, and another zero could have counted. Its energy hasn't been tested against measurement."], "values": {"unscreened_plasma_energy_of_free_electrons_eV": 5.98, "least_unscreened_plasma_energy_over_polarisations_eV": 4.47, "polarisation_of_plasmon_and_onset": "across c", "lowest_plasmon_eV": 19.25, "interband_onset_eV": null, "reflectance_percent": {"450 nm": 49, "550 nm": 55, "633 nm": 55, "650 nm": 55}, "permittivity_at_633_nm": {"ε1": -3.4, "ε2": 18}, "interband_ε2": {"0.5 eV": 60, "0.75 eV": 29, "1 eV": 21, "1.25 eV": 17, "1.5 eV": 18, "2 eV": 17, "3 eV": 11, "5 eV": 8.8}, "plasmonic_quality_−ε1/ε2_at_633_nm": 0.19, "colour_CIELAB": {"L*": 79, "a*": -1, "b*": 5, "C*": 5}, "sunlight_absorbed_by_an_opaque_piece_percent": 38, "daylight_through_a_10_nm_film_percent": 29, "width_of_hyperbolic_range_eV": 0.0, "absorption_of_a_small_sphere_in_water_um2_per_um3": {"400 to 700 nm": 18, "700 to 1350 nm": 6.4}, "mean_interband_ε2_from_800_to_2500_nm": 26}, "structure": {"cell": {"a": 3.876, "c": 25.022}, "sites": [["Pt", "6c", 0, 0, 0.0998], ["Cu", "3a", 0, 0, 0], ["Si", "6c", 0, 0, 0.1977], ["Si", "6c", 0, 0, 0.3832]], "relaxed_in": "r²SCAN", "starting_structure": "a guess, made by putting other elements into a known structure and scaling its cell"}, "ground_state": {"method": "r²SCAN", "program": "dft", "energy_above_hull_meV_per_atom": 77, "magnetic_order": "none"}, "notes_on_the_results": {"notes": ["The free electrons' plasma energy is 5.98 eV (6.6 across c and 4.5 along c). The plasmon is given for light polarised across c, where the crystal conducts best. That polarisation's ε₁ first rises through zero at 3.51 eV, but with an ε₂ of 9.0 that is too damped to count as a plasmon. The lowest zero that is sharp, or has little loss, is the plasmon at 19.25 eV.", "For light polarised across c, the ε₂ of the transitions between bands is already over 1 at 0.3 eV, the lowest energy that is looked at, so no onset is given. A clear window, in which it stays under 1 just above the plasmon, is looked for only where the plasmon lies under 5 eV.", "At 633 nm, by axis, ε is −7.2 + 20i across c and 4.2 + 14i along c. Depending on the polarisation, it reflects 61% across c and 43% along c, a contrast of 19 points by the unrounded values.", "The absorption of a small sphere of it in water has no strong, clear peak between 0.5 and 5 eV, but rises to 50 μm² per μm³ by 5 eV. The sphere's plasmon needs ε₁ near −3.5 and a small ε₂.", "From 1.65 eV to 3.50 eV, ε₁ is negative for one polarisation and positive for another, and that is the widest of several such stretches. But to count as hyperbolic it has to be larger in size than ε₂ in both, and no such range is 0.05 eV wide. Within that stretch it comes nearest at 2.71 eV, where ε is −4.5 + 11i across c and 4.8 + 12i along c."]}, "run_times": {"this_property": ["r²SCAN single point with independent-particle optics (7 atoms, 722 k-points, 361-point k-mesh for the optics, 81 bands, k·p interpolation between the k-points): 54 s on 4 vCPUs (AMD EPYC)."]}}